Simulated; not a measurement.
{"material": "ScZn", "space_group": "Pm-3m (221)", "method": "Plane-wave PAW DFT in our DFT code, on a perfect, fully ordered crystal, which may really be disordered, or stable only at another pressure or temperature. The main method, r²SCAN, relaxed it at 0 K within its space group, and searched its primitive cell for a lower electronic or magnetic state. Its Fermi surface is in r²SCAN, PBEsol, LAK (the meta-GGA of Lebeda, Aschebrock and Kümmel) and HSE06, all from that structure and any moments, with no further search. Spin–orbit coupling is left out unless it's named. The interpolated bands were cut into sheets at a row of energies, for a thermal mean at 295 K, and Chambers's formula was summed over the electrons' semiclassical orbits on them, without magnetic breakdown. Except in any section on phonons, the scattering isn't calculated. Every state is assumed to have either the same mean free path λ or the same relaxation time, whose size then cancels from the weak-field Hall coefficient.", "definitions": "The Hall tensor R is that of E = (R B) × J, and is negative for electrons. Its mean is a third of its trace. The Hall density is 1/|eR|, from that mean, and counts the carriers only for a single round pocket. ρλ is the resistivity times an equal path, and its mean is that of the mean conductivity. The Hall mobility is the size of the mean R over the mean resistivity, so in an anisotropic metal it mixes directions. It's left out where the anisotropy is extreme, or puts it above the mobility for every choice of axes. The ballistic conductance is per area of the named plane. x lies along a, y in the plane of a and b, and z at right angles to both.", "tests": "Our tests, as shares of a Hall tensor's largest component (or of 0.5e-10 m³/C, if that is more), for assumed scattering: in the main method, finer meshes and sheets moved about 4,000 metals' tensors at 0 K by a median 0.3%, about one in 100 by over 10%, and the worst by 56%. Our own sum over the triangles stands in for the orbits where the usual sheets failed, where ρλ differs over tenfold between directions, or where the tensors at 0 and 295 K lie very far apart. In PBEsol, VASP with BoltzTraP2 repeated 131 cells of up to 8 atoms within a median 2.5% for equal paths and 5% for equal times, though a tenth were over about 20% off, and the worst 73%. The finer settings moved the mean transverse magnetoresistance at 100 T nm by a median 0.3% of itself and up to 20%, where it's over 0.001%. HSE06's k-mesh is twice as coarse as the others', and neither it nor the phonons' meshes were tested.", "lab_check": "Our Hall coefficients missed their lab check, which was fixed beforehand for equal paths. In 15 nonmagnetic compounds at room temperature, two of them silicides and none an aluminide, the main method's differed from the measured ones by a median 59%, with one sign wrong, and 5 of 14 elements' signs were wrong too. For equal times the compounds' differed by 57%, with no sign wrong. With the phonons' own scattering they differed by 39%, with no sign wrong, in the 14 that gave a value. Most of the measurements are of films or were read off figures, and three doubtful ones were left out. Other studies of three of our worst misses, which we looked for only afterwards, differ from those used by up to tenfold and lie nearer to ours, so these figures may overstate our errors up to twofold.", "series": ["The Sc–Zn system: Hall coefficients", "Crystals in Pm-3m with 1 Zn and 1 X in the primitive cell: Hall coefficients", "Crystals in Pm-3m with 1 Sc and 1 X in the primitive cell: Hall coefficients"], "doubts": ["Some of these results are doubtful; see the notes after them."], "with_the_phonons'_scattering": {"method": "The linearised Boltzmann equation was solved at 295 K, at each functional's own 0 K lattice and without spin–orbit coupling, with harmonic phonons and their couplings from density-functional perturbation theory. It leaves out thermal expansion, anharmonicity, defects and all other scattering. The mean free path is ρλ over the resistivity, averaged over three axes.", "doubts": ["Some of these results are doubtful; see the notes after them."], "by_method": {"r²SCAN": {"Hall_coefficient_1e-10_m3_C": -0.051, "resistivity_uohm_cm": 20.2, "mean_free_path_nm": 5.25, "Hall_mobility_cm2_V_s": 0.25, "cell_lengths_A": [3.331, 3.331, 3.331]}, "PBEsol": {"Hall_coefficient_1e-10_m3_C": 0.048, "resistivity_uohm_cm": 24.0, "mean_free_path_nm": 4.22, "cell_lengths_A": [3.301, 3.301, 3.301]}, "RPBE": {"Hall_coefficient_1e-10_m3_C": 0.042, "resistivity_uohm_cm": 21.6, "mean_free_path_nm": 4.98, "cell_lengths_A": [3.392, 3.392, 3.392]}}, "the_resistivity's_lab_check": "This method missed its lab check. At room temperature the main method differed from the measured phonon-limited resistivities of 10 compounds by a factor of 1.6 on average (7 too low). Studies of one compound can differ by 70%. It differed from 16 less certain values, most of which include defects' resistance, by a factor of 1.9 on average (15 too low).", "notes_on_the_results": {"doubts": ["In r²SCAN, PBEsol and RPBE the program puts the Hall tensor's numerical error at over 5%."]}}, "Hall_coefficient_at_295_K_for_assumed_scattering_1e-10_m3_C": {"r²SCAN": {"equal_mean_free_paths": 1.23, "equal_relaxation_times": 1.24}, "PBEsol": {"equal_mean_free_paths": 1.24, "equal_relaxation_times": 1.44}, "LAK": {"equal_mean_free_paths": 1.25, "equal_relaxation_times": 1.21}, "HSE06": {"equal_mean_free_paths": 1.28, "equal_relaxation_times": 1.13}}, "its_mean_for_equal_paths": {"sign": "All 4 methods with a value have it positive, though they share that assumption.", "range_across_methods_1e-10_m3_C": 0.05, "as_percent_of_their_mean_size": 4.0}, "by_band_in_r²SCAN_for_equal_paths": {"about": "The bands near the Fermi level, upwards in energy, but for those with next to no part. Two that a screw axis sticks together on a face of the zone count as one.", "bands": [{"percent_of_the_conductivity": 16.2, "part_of_the_mean_Hall_coefficient_1e-10_m3_C": 0.818}, {"percent_of_the_conductivity": 83.8, "part_of_the_mean_Hall_coefficient_1e-10_m3_C": 0.416}]}, "magnetoresistance": {"about": "The rise of the resistivity in a field, in % and to no finer than 0.001, for equal paths. It depends only on the field times the path. A mean is over fields and currents along x, y and z. These values have no lab check.", "transverse_mean": {"r²SCAN": {"100 T nm": 0.94, "1000 T nm": 20.0}, "PBEsol": {"100 T nm": 1.1, "1000 T nm": 21.0}, "LAK": {"100 T nm": 0.86, "1000 T nm": 19.0}, "HSE06": {"100 T nm": 0.81, "1000 T nm": 19.0}}, "longitudinal_mean": {"r²SCAN": {"100 T nm": 0.22, "1000 T nm": 4.3}, "PBEsol": {"100 T nm": 0.35, "1000 T nm": 6.5}, "LAK": {"100 T nm": 0.18, "1000 T nm": 3.5}, "HSE06": {"100 T nm": 0.17, "1000 T nm": 3.1}}}, "Fermi_surface": {"r²SCAN": {"rho_lambda_1e-16_ohm_m2": 10.6, "mean_speed_1e5_m_s": 4.9, "ballistic_conductance_1e15_S_m2": {"(001)": 0.645, "(110)": 0.727, "(111)": 0.741}}, "PBEsol": {"rho_lambda_1e-16_ohm_m2": 10.3, "mean_speed_1e5_m_s": 4.16, "ballistic_conductance_1e15_S_m2": {"(001)": 0.681, "(110)": 0.748, "(111)": 0.744}}, "LAK": {"rho_lambda_1e-16_ohm_m2": 10.8, "mean_speed_1e5_m_s": 5.26, "ballistic_conductance_1e15_S_m2": {"(001)": 0.63, "(110)": 0.716, "(111)": 0.737}}, "HSE06": {"rho_lambda_1e-16_ohm_m2": 10.9, "mean_speed_1e5_m_s": 6.33, "ballistic_conductance_1e15_S_m2": {"(001)": 0.62, "(110)": 0.708, "(111)": 0.731}}}, "at_0_K": {"Hall_coefficient_1e-10_m3_C": {"r²SCAN": {"equal_mean_free_paths": 1.23, "equal_relaxation_times": 1.26}}, "largest_change_of_a_component_with_finer_meshes_and_sheets_in_r²SCAN": {"equal_mean_free_paths": {"1e-10_m3_C": 0.0, "percent_of_the_largest_component": 0.0}, "equal_relaxation_times": {"1e-10_m3_C": 0.001, "percent_of_the_largest_component": 0.1}}}, "copper_calculated_likewise": {"Hall_coefficient_at_295_K_1e-10_m3_C": {"with_the_phonons'_scattering": {"r²SCAN": -0.399, "PBEsol": -0.389, "RPBE": -0.477}, "equal_mean_free_paths": {"r²SCAN": -0.357, "PBEsol": -0.358, "LAK": -0.35, "HSE06": -0.375}, "equal_relaxation_times": {"r²SCAN": -0.452, "PBEsol": -0.453, "LAK": -0.444, "HSE06": -0.472}}, "transverse_magnetoresistance_at_100_T_nm_percent": {"r²SCAN": 0.027, "PBEsol": 0.027, "LAK": 0.027, "HSE06": 0.028}}, "structure_in_r²SCAN": {"conventional_cell": {"lengths_A": [3.3308, 3.3308, 3.3308], "angles_deg": [90.0, 90.0, 90.0]}, "primitive_vectors_A": [[3.3308, 0.0, 0.0], [0.0, 3.3308, 0.0], [0.0, 0.0, 3.3308]], "fractional_sites": [["Sc", 0.0, 0.0, 0.0], ["Zn", 0.5, 0.5, 0.5]]}, "notes_on_the_results": {"doubts": ["The mean Hall coefficient's sign depends on the scattering: r²SCAN's for equal paths is the opposite of that for the phonons' own scattering in r²SCAN, and so may be wrong."]}, "run_times": ["r²SCAN relaxation of the crystal, with a search for lower electronic states, in our DFT code (2 atoms): 13 s on 32 vCPUs (AMD EPYC).", "r²SCAN Fermi sheets at 295 K, with their orbits in a magnetic field, in our DFT code (2 atoms): 39 s on 16 vCPUs (AMD EPYC).", "r²SCAN Fermi sheets at 0 K, with their orbits in a magnetic field, in our DFT code, 2 runs (2 atoms): 15 to 28 s each on 16 vCPUs (Intel Xeon).", "PBEsol Fermi sheets at 295 K, with their orbits in a magnetic field, in our DFT code (2 atoms): 104 s on 16 vCPUs (Intel Xeon).", "LAK Fermi sheets at 295 K, with their orbits in a magnetic field, in our DFT code (2 atoms): 60 s on 16 vCPUs (AMD EPYC).", "HSE06 Fermi sheets at 295 K, with their orbits in a magnetic field, in our DFT code (2 atoms): 77 s on 16 vCPUs (Intel Xeon).", "r²SCAN phonons and their Hall coefficient, in our DFT code (2 atoms): 191 s on 32 vCPUs (AMD EPYC).", "PBEsol relaxation of the crystal, with a search for lower electronic states, in our DFT code (2 atoms): 10 s on 32 vCPUs (AMD EPYC).", "PBEsol phonons and their Hall coefficient, in our DFT code (2 atoms): 363 s on 32 vCPUs (Intel Xeon).", "RPBE relaxation of the crystal, with a search for lower electronic states, in our DFT code (2 atoms): 12 s on 32 vCPUs (AMD EPYC).", "RPBE phonons and their Hall coefficient, in our DFT code (2 atoms): 111 s on 32 vCPUs (AMD EPYC)."]}